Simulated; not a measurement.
{"formula": "In7RhGeO8", "space_group": "F-43m", "property": "second-order optical susceptibility", "method": {"name": "r²SCAN perturbation theory to third order, for the electrons at low frequency with the ions held", "program": "The DFT code, with our own scripts for the figures over directions", "known_error": "In our tests on CdTe, ZnGeP₂, GaAs and ZnO, whose gaps in r²SCAN are under 1.5 eV, the largest entries were 1.2, 1.2, 1.35 and 3.2 times those measured with infrared light (ZnO's by Zu et al., arXiv:2304.14532), and a smaller entry was far rougher."}, "notes": ["The response has local fields but no excitons, and keeps r²SCAN's own gap, which is about 1.1 eV on its k-mesh, though a mesh can miss the band edges.", "d is half of χ⁽²⁾, in Voigt's notation with x, y and z along a, b and c. Symmetry, and Kleinman's at low frequency, gives the entries that aren't listed, and all change sign in the inverted crystal.", "A powder's d is Kurtz and Perry's root mean square over orientations, which ignores phase matching. The largest d is a size, without its sign.", "Miller's ratio is the powder's d over the cube of the mean linear susceptibility.", "A direction in square brackets is a lattice vector's.", "The remaining notes are on the crystal's structure and ground state.", "The gap of an oxide of Zn, Cd, In or tetravalent Sn in r²SCAN is often half the real one."], "structure": {"cell": {"a": 10.143}, "sites": [["In", "4a", 0, 0, 0], ["In", "24g", 0.4994, 0.25, 0.25], ["Rh", "4c", 0.25, 0.25, 0.25], ["Ge", "4b", 0.5, 0.5, 0.5], ["O", "16e", 0.6012, 0.6012, 0.6012], ["O", "16e", 0.8796, 0.8796, 0.8796]], "relaxed_in": "r²SCAN", "starting_structure": "a guess, made by putting other elements into another crystal's structure, and relaxing or resizing it with learned potentials"}, "values": {"powder_d_pm_per_V": 36.1, "largest_d_with_pump_and_harmonic_polarised_alike_pm_per_V": 49.3, "light_polarised_for_that_d": "along [111]", "d_pm_per_V": {"d14": 42.7}, "refractive_index": 2.593, "miller_ratio_pm_per_V": 0.193}, "ground_state": {"method": "r²SCAN", "program": "dft", "energy_above_hull_meV_per_atom": 0, "magnetic_order": "none"}, "run_times": {"this_property": ["r²SCAN DFPT Raman tensors and χ⁽²⁾ with their ground state (17 atoms, 4×4×4 k-mesh, 6×6×6 k-mesh for the density and further k-points of its own for the field's response): 3.4 min on 16 vCPUs (AMD EPYC)."]}}